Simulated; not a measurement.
{"material": "ScCu₂Ga on β-Ga₂O₃(001)", "family": "contacts to zinc oxide and gallium oxide", "design": {"semiconductor": "beta-Ga2O3", "face": "(001)", "contact": "ScCu2Ga"}, "name": "ScCu₂Ga on β-Ga₂O₃(001)", "semiconductor": "beta-Ga2O3", "semiconductor_face": "(001)", "contact": "ScCu2Ga", "contact_structure": "relaxed from COD 1524876", "contact_space_group": "Fm-3m", "spin": "none, so any magnetic order is left out", "terminating_element": null, "segregated_element": null, "method": "Periodic cells of alternating semiconductor and contact, each with two interfaces and its own orientation of the contact, which takes the strain. The learned potential PET-MAD chose each cell's endings and arrangement. The DFT code then relaxed all but the semiconductor's middle in r²SCAN (PAW, 480 eV). A barrier joins r²SCAN's Fermi level to the bulk's HSE06 band edges through the electrostatic potential in that middle. It and the interface energy are means of the cell's two interfaces. The interface energy is against the bulk semiconductor and the strained contact, whose strain energy is the learned potential's, at the chemical potentials given, which are in the middle of any range that is left free, and against the pure element for any added atoms. That with no reservoir has each cell at the potentials that favour it least, of those that the two crystals allow. A relaxation has settled once its forces are under 0.12 eV/Å and the next step promises under 0.03 eV, or once they are under 0.35 eV/Å and two steps have gained under 0.03 eV.", "check_against_measurements": {"summary": "This method failed its comparison with measurements on such contacts. Against published electron barriers of 28 contacts on ZnO and β-Ga₂O₃, it was 0.57 eV off (root mean square), and 0.28 eV too low on average. The difference between two contacts was 0.75 eV off, which is worse than the 0.25 eV of predicting none, as it makes barriers vary with the metal far more than measured ones do. Compounds and interface energies are unchecked. That comparison came before the search was made to favour stoichiometric faces, and a rerun of most of its cases was still worse than predicting none. The calculated gaps of ZnO and β-Ga₂O₃ are only 2.50 and 4.19 eV, against a measured 3.35 (as quoted in Allen's thesis, University of Canterbury, 2008) and 4.88 (as quoted by Mock et al., Physical Review B 96, 245205, 2017), so hole barriers are probably too low. So these values are this method's, and aren't known to be a real contact's.", "properties": {}}, "notes": ["every interface is clean and at 0 K; the search lets the outer 3 to 4 Å of each crystal mix, which for a reactive metal can take up most or all of the contact, as that may be only 11 Å thick", "the search is short and can miss the lowest arrangement, and the barriers have no image lowering or band bending", "the k-mesh is shifted to leave out the zone's centre, so states at a band's very edge aren't sampled; a negative barrier means that the Fermi level lies in the band, and its size is rough", "in choosing the cells, any more or less O than a stoichiometric face has was priced at whichever end of the semiconductor's range of chemical potentials favours it least"], "caution": "Some of these results are doubtful; see the notes after them.", "electron_barrier_eV": -0.05, "hole_barrier_eV": 4.24, "hse06_band_gap_eV": 4.19, "interface_energy_J_per_m2": -1.1, "interface_energy_with_no_reservoir_J_per_m2": -0.08, "values_are": "means over the cells", "cells_without_a_result": 0, "barrier_standard_error_eV": 0.16, "barrier_standard_error_is": "from the 0.27 eV by which such a contact's cells usually scatter", "chemical_potentials_against_the_elements_eV": {"Ga": -0.55, "O": -3.11, "Sc": -0.55, "Cu": -0.27}, "cells": [{"contact_face": "(100)", "contact_strains_percent": [5.9, -6.5], "area_angstrom2": 55.9, "formula": "Cu24Ga60O79Sc18", "electron_barrier_eV": -0.08, "hole_barrier_eV": 4.27, "interface_energy_J_per_m2": -1.61, "rough_electron_barriers_at_the_semiconductors_upper_and_lower_faces_from_the_field_in_its_middle_eV": [-0.43, 0.26], "k_mesh": [4, 4, 1], "largest_force_eV_per_angstrom": 0.098, "relaxation_settled": true, "thickest_mixed_layer_angstrom": 1.3, "contact_atoms": 54, "contact_atoms_over_3.6_angstrom_from_the_semiconductors": 34, "structure_from_the_learned_potential": {"lattice_angstrom": [[-1.519, 6.128, 0.0], [-9.115, 0.0, 0.0], [2.472, 0.219, 39.451]], "species": ["Ga", "Ga", "Ga", "Sc", "Sc", "Sc", "Cu", "Cu", "Cu", "Cu", "Cu", "Cu", "O", "Sc", "Sc", "Sc", "Sc", "O", "O", "O", "O", "O", "O", "O", "Ga", "Ga", "Ga", "O", "O", "Ga", "Ga", "Ga", "O", "O", "O", "O", "O", "O", "Ga", "Ga", "Ga", "O", "O", "O", "Ga", "Ga", "Ga", "O", "O", "O", "O", "O", "O", "Ga", "Ga", "Ga", "O", "O", "O", "Ga", "Ga", "Ga", "O", "O", "O", "O", "O", "O", "Ga", "Ga", "Ga", "O", "O", "O", "Ga", "Ga", "Ga", "O", "O", "O", "O", "O", "O", "Ga", "Ga", "Ga", "O", "O", "O", "Ga", "Ga", "Ga", "O", "O", "O", "O", "O", "O", "Ga", "Ga", "Ga", "O", "O", "O", "Ga", "Ga", "Ga", "O", "O", "O", "O", "O", "O", "Ga", "Ga", "Ga", "O", "O", "O", "Ga", "Ga", "Ga", "O", "O", "O", "O", "O", "O", "Ga", "Ga", "Ga", "O", "Ga", "Ga", "O", "O", "Ga", "O", "O", "O", "O", "O", "O", "Sc", "Sc", "Sc", "Sc", "Sc", "Cu", "Ga", "Cu", "Ga", "Ga", "Cu", "Cu", "Cu", "Cu", "Sc", "Sc", "Sc", "Ga", "Ga", "Ga", "Cu", "Cu", "Cu", "Cu", "Cu", "Cu", "Sc", "Sc", "Sc", "Ga", "Ga", "Ga", "Cu", "Cu", "Cu", "Cu", "Cu", "Cu"], "cartesian_positions_angstrom": [[-9.766, 5.867, -16.481], [-2.783, 1.445, -16.513], [-6.185, 3.741, -16.323], [-3.329, 4.398, -16.217], [-9.11, 2.687, -16.205], [-5.569, 1.138, -15.509], [-7.836, 4.725, -14.862], [-1.174, 0.487, -14.752], [-5.103, 5.649, -14.749], [-10.249, 4.679, -14.476], [-2.368, 2.576, -14.462], [-8.024, 0.885, -14.167], [-6.157, 1.496, -13.504], [-5.96, 3.452, -13.212], [-9.263, 2.974, -12.684], [-3.005, 5.108, -12.406], [-7.628, 6.049, -12.139], [-7.548, 3.88, -11.897], [-4.516, 3.886, -11.905], [-1.583, 3.875, -11.712], [-1.514, 0.1, -10.791], [-4.679, 0.112, -10.752], [-7.498, 0.105, -10.743], [-9.085, 2.305, -10.19], [-4.547, 3.305, -10.142], [-7.566, 3.368, -10.068], [-1.548, 3.248, -9.964], [-6.078, 2.338, -9.96], [-3.07, 2.266, -9.879], [-9.083, 0.382, -9.627], [-3.082, 0.366, -9.642], [-6.077, 0.47, -9.386], [-4.562, 4.676, -8.894], [-1.5, 4.675, -8.83], [-7.614, 4.669, -8.795], [-1.496, 0.614, -8.196], [-7.614, 0.632, -8.143], [-4.56, 0.601, -8.117], [-3.034, 4.877, -7.418], [-6.072, 4.844, -7.395], [-9.125, 4.849, -7.382], [-9.13, 2.912, -7.244], [-6.073, 2.922, -7.187], [-3.026, 2.943, -7.178], [-1.525, 1.911, -6.825], [-4.541, 1.956, -6.801], [-7.606, 1.959, -6.8], [-1.522, 5.22, -6.272], [-7.6, 5.196, -6.273], [-4.551, 5.203, -6.286], [-7.599, 1.49, -5.052], [-4.556, 1.482, -5.05], [-1.518, 1.483, -5.06], [-1.519, 4.751, -4.484], [-7.596, 4.751, -4.484], [-4.557, 4.751, -4.484], [-9.115, 3.757, -4.196], [-6.076, 3.757, -4.196], [-3.038, 3.757, -4.196], [-9.115, 1.848, -3.866], [-6.076, 1.848, -3.866], [-3.038, 1.848, -3.866], [-1.519, 6.085, -3.178], [-7.596, 6.085, -3.178], [-4.557, 6.085, -3.178], [-7.596, 2.013, -2.462], [-4.557, 2.013, -2.462], [-1.519, 2.013, -2.462], [-7.596, 0.123, -1.775], [-4.557, 0.123, -1.775], [-1.519, 0.123, -1.775], [-9.115, 4.341, -1.445], [-6.076, 4.341, -1.445], [-3.038, 4.341, -1.445], [-7.596, 3.348, -1.156], [-4.557, 3.348, -1.156], [-1.519, 3.348, -1.156], [-9.115, 0.476, -0.616], [-6.076, 0.476, -0.616], [-3.038, 0.476, -0.616], [-7.596, 2.88, 0.616], [-4.557, 2.88, 0.616], [-1.519, 2.88, 0.616], [-9.115, 0.008, 1.156], [-6.076, 0.008, 1.156], [-3.038, 0.008, 1.156], [-9.115, 5.143, 1.445], [-6.076, 5.143, 1.445], [-3.038, 5.143, 1.445], [-9.115, 3.233, 1.775], [-6.076, 3.233, 1.775], [-3.038, 3.233, 1.775], [-9.115, 1.343, 2.462], [-6.076, 1.343, 2.462], [-3.038, 1.343, 2.462], [-7.596, 3.399, 3.178], [-4.557, 3.399, 3.178], [-1.519, 3.399, 3.178], [-7.596, 1.509, 3.866], [-4.557, 1.509, 3.866], [-1.519, 1.509, 3.866], [-9.115, 5.727, 4.196], [-6.076, 5.727, 4.196], [-3.038, 5.727, 4.196], [-7.596, 4.734, 4.484], [-4.557, 4.734, 4.484], [-1.519, 4.734, 4.484], [-9.114, 1.864, 5.067], [-6.074, 1.87, 5.077], [-3.04, 1.861, 5.072], [-7.581, 4.268, 6.282], [-4.563, 4.29, 6.292], [-1.531, 4.273, 6.275], [-9.104, 1.401, 6.814], [-3.044, 1.408, 6.822], [-6.077, 1.425, 6.833], [-7.584, 0.409, 7.206], [-1.518, 0.438, 7.244], [-4.566, 0.438, 7.262], [-9.112, 4.599, 7.366], [-3.044, 4.641, 7.39], [-6.076, 4.634, 7.411], [-9.123, 2.74, 8.146], [-3.053, 2.751, 8.165], [-6.059, 2.752, 8.207], [-1.51, 4.803, 8.812], [-7.579, 4.748, 8.854], [-4.579, 4.866, 8.872], [-1.507, 2.96, 9.511], [-4.55, 3.013, 9.535], [-7.583, 2.941, 9.631], [-7.604, 1.04, 9.932], [-1.519, 6.135, 10.032], [-7.661, 6.087, 10.044], [-1.521, 1.078, 10.093], [-4.62, 1.075, 10.114], [-3.062, 0.06, 10.152], [-3.023, 3.324, 10.727], [-9.128, 3.203, 10.776], [-6.005, 3.21, 10.917], [-7.625, 5.734, 11.876], [-1.568, 5.876, 11.89], [-4.64, 5.603, 11.905], [-5.296, 1.604, 12.214], [-9.53, 1.884, 12.279], [-3.003, 4.438, 12.389], [-6.184, 4.505, 12.722], [-9.205, 5.563, 13.395], [-2.876, 0.916, 13.877], [-7.324, 2.14, 14.012], [-4.3, 2.951, 14.44], [-1.584, 3.234, 14.472], [-5.313, 0.678, 14.841], [-0.375, 1.127, 14.934], [-3.18, 5.132, 15.001], [-8.332, 3.786, 15.408], [-5.621, 4.797, 15.487], [-2.864, 1.119, 16.516], [-6.452, 2.543, 16.913], [-10.256, 4.99, 16.807], [-3.834, 3.788, 17.036], [-7.444, 5.688, 17.038], [-9.313, 1.923, 17.201], [-2.077, 2.929, 18.562], [-7.59, 0.606, 18.563], [-5.331, 5.349, 18.136], [-8.365, 3.846, 18.515], [-4.626, 1.746, 18.608], [-2.854, 5.917, 18.545], [-4.014, 3.968, 20.092], [-9.364, 1.808, 20.047], [-7.138, 5.772, 20.058], [-10.197, 4.833, 20.046], [-6.571, 2.569, 20.044], [-2.94, 0.845, 20.104], [-2.751, 5.887, 21.668], [-8.293, 3.828, 21.38], [-4.674, 1.809, 21.634], [-7.65, 0.585, 21.574], [-5.203, 5.52, 22.021], [-2.152, 2.788, 21.601]]}, "structure_relaxed_in_r2scan": {"lattice_angstrom": [[-1.519, 6.128, 0.0], [-9.115, 0.0, 0.0], [2.607, 0.233, 39.396]], "species": ["Ga", "Ga", "Ga", "Sc", "Sc", "Sc", "Cu", "Cu", "Cu", "Cu", "Cu", "Cu", "O", "Sc", "Sc", "Sc", "Sc", "O", "O", "O", "O", "O", "O", "O", "Ga", "Ga", "Ga", "O", "O", "Ga", "Ga", "Ga", "O", "O", "O", "O", "O", "O", "Ga", "Ga", "Ga", "O", "O", "O", "Ga", "Ga", "Ga", "O", "O", "O", "O", "O", "O", "Ga", "Ga", "Ga", "O", "O", "O", "Ga", "Ga", "Ga", "O", "O", "O", "O", "O", "O", "Ga", "Ga", "Ga", "O", "O", "O", "Ga", "Ga", "Ga", "O", "O", "O", "O", "O", "O", "Ga", "Ga", "Ga", "O", "O", "O", "Ga", "Ga", "Ga", "O", "O", "O", "O", "O", "O", "Ga", "Ga", "Ga", "O", "O", "O", "Ga", "Ga", "Ga", "O", "O", "O", "O", "O", "O", "Ga", "Ga", "Ga", "O", "O", "O", "Ga", "Ga", "Ga", "O", "O", "O", "O", "O", "O", "Ga", "Ga", "Ga", "O", "Ga", "Ga", "O", "O", "Ga", "O", "O", "O", "O", "O", "O", "Sc", "Sc", "Sc", "Sc", "Sc", "Cu", "Ga", "Cu", "Ga", "Ga", "Cu", "Cu", "Cu", "Cu", "Sc", "Sc", "Sc", "Ga", "Ga", "Ga", "Cu", "Cu", "Cu", "Cu", "Cu", "Cu", "Sc", "Sc", "Sc", "Ga", "Ga", "Ga", "Cu", "Cu", "Cu", "Cu", "Cu", "Cu"], "cartesian_positions_angstrom": [[-9.856, 5.9, -16.458], [-2.803, 1.509, -16.491], [-6.272, 3.746, -16.293], [-3.482, 4.396, -16.066], [-9.136, 2.713, -16.176], [-5.578, 1.163, -15.488], [-7.933, 4.793, -14.819], [-1.14, 0.549, -14.754], [-5.036, 5.908, -14.52], [-10.342, 4.636, -14.488], [-2.446, 2.55, -14.399], [-8.003, 0.814, -14.154], [-6.169, 1.534, -13.478], [-5.918, 3.518, -13.298], [-9.246, 3.001, -12.788], [-3.011, 5.076, -12.442], [-7.568, 6.069, -12.191], [-7.541, 3.885, -11.914], [-4.523, 3.877, -11.872], [-1.556, 3.867, -11.71], [-1.496, 0.066, -10.756], [-4.657, 0.127, -10.716], [-7.458, 0.106, -10.718], [-9.064, 2.298, -10.095], [-4.532, 3.3, -10.138], [-7.554, 3.376, -10.113], [-1.524, 3.253, -9.992], [-6.067, 2.357, -9.877], [-3.049, 2.275, -9.825], [-9.055, 0.372, -9.672], [-3.054, 0.367, -9.667], [-6.065, 0.472, -9.4], [-4.551, 4.673, -8.855], [-1.489, 4.669, -8.808], [-7.597, 4.653, -8.782], [-1.492, 0.604, -8.154], [-7.593, 0.616, -8.106], [-4.567, 0.599, -8.081], [-3.03, 4.886, -7.434], [-6.066, 4.849, -7.413], [-9.118, 4.855, -7.4], [-9.124, 2.923, -7.154], [-6.068, 2.937, -7.096], [-3.025, 2.953, -7.103], [-1.523, 1.911, -6.828], [-4.54, 1.953, -6.802], [-7.599, 1.954, -6.805], [-1.516, 5.219, -6.252], [-7.596, 5.198, -6.252], [-4.549, 5.208, -6.263], [-7.597, 1.503, -5.026], [-4.554, 1.495, -5.022], [-1.518, 1.498, -5.032], [-1.519, 4.751, -4.484], [-7.596, 4.751, -4.484], [-4.557, 4.751, -4.484], [-9.115, 3.757, -4.196], [-6.076, 3.757, -4.196], [-3.038, 3.757, -4.196], [-9.115, 1.848, -3.866], [-6.076, 1.848, -3.866], [-3.038, 1.848, -3.866], [-1.519, 6.085, -3.178], [-7.596, 6.085, -3.178], [-4.557, 6.085, -3.178], [-7.596, 2.013, -2.462], [-4.557, 2.013, -2.462], [-1.519, 2.013, -2.462], [-7.596, 0.123, -1.775], [-4.557, 0.123, -1.775], [-1.519, 0.123, -1.775], [-9.115, 4.341, -1.445], [-6.076, 4.341, -1.445], [-3.038, 4.341, -1.445], [-7.596, 3.348, -1.156], [-4.557, 3.348, -1.156], [-1.519, 3.348, -1.156], [-9.115, 0.476, -0.616], [-6.076, 0.476, -0.616], [-3.038, 0.476, -0.616], [-7.596, 2.88, 0.616], [-4.557, 2.88, 0.616], [-1.519, 2.88, 0.616], [-9.115, 0.008, 1.156], [-6.076, 0.008, 1.156], [-3.038, 0.008, 1.156], [-9.115, 5.143, 1.445], [-6.076, 5.143, 1.445], [-3.038, 5.143, 1.445], [-9.115, 3.233, 1.775], [-6.076, 3.233, 1.775], [-3.038, 3.233, 1.775], [-9.115, 1.343, 2.462], [-6.076, 1.343, 2.462], [-3.038, 1.343, 2.462], [-7.596, 3.399, 3.178], [-4.557, 3.399, 3.178], [-1.519, 3.399, 3.178], [-7.596, 1.509, 3.866], [-4.557, 1.509, 3.866], [-1.519, 1.509, 3.866], [-9.115, 5.727, 4.196], [-6.076, 5.727, 4.196], [-3.038, 5.727, 4.196], [-7.596, 4.734, 4.484], [-4.557, 4.734, 4.484], [-1.519, 4.734, 4.484], [-9.117, 1.851, 5.035], [-6.075, 1.854, 5.047], [-3.043, 1.844, 5.046], [-7.589, 4.256, 6.262], [-4.574, 4.285, 6.272], [-1.544, 4.264, 6.252], [-9.117, 1.397, 6.81], [-3.057, 1.403, 6.824], [-6.09, 1.423, 6.833], [-7.596, 0.39, 7.122], [-1.531, 0.42, 7.18], [-4.58, 0.421, 7.205], [-9.124, 4.579, 7.374], [-3.057, 4.624, 7.397], [-6.087, 4.614, 7.423], [-9.158, 2.732, 8.113], [-3.078, 2.746, 8.141], [-6.065, 2.744, 8.182], [-1.536, 4.8, 8.785], [-7.606, 4.734, 8.833], [-4.604, 4.855, 8.861], [-1.542, 2.949, 9.509], [-4.581, 3.001, 9.571], [-7.597, 2.93, 9.675], [-7.63, 1.015, 9.838], [-1.557, 6.136, 10.013], [-7.68, 6.075, 10.043], [-1.573, 1.061, 10.058], [-4.646, 1.068, 10.122], [-3.104, 0.031, 10.19], [-3.044, 3.32, 10.706], [-9.169, 3.156, 10.743], [-6.061, 3.184, 10.897], [-7.676, 5.711, 11.848], [-1.644, 5.85, 11.839], [-4.686, 5.557, 11.918], [-5.387, 1.596, 12.26], [-9.632, 1.855, 12.272], [-3.067, 4.377, 12.44], [-6.25, 4.511, 12.854], [-9.296, 5.57, 13.31], [-2.929, 0.806, 13.935], [-7.458, 2.106, 14.085], [-4.339, 2.904, 14.472], [-1.438, 3.253, 14.498], [-5.417, 0.568, 14.831], [-0.5, 1.036, 14.907], [-3.115, 5.046, 15.02], [-8.003, 4.136, 15.265], [-5.49, 4.861, 15.57], [-2.848, 1.171, 16.536], [-6.384, 2.578, 16.868], [-10.126, 5.058, 16.743], [-3.769, 3.793, 17.076], [-7.335, 5.784, 17.142], [-9.274, 1.968, 17.134], [-1.997, 3.01, 18.557], [-7.536, 0.691, 18.543], [-5.235, 5.37, 18.18], [-8.317, 3.855, 18.499], [-4.616, 1.795, 18.653], [-2.753, 5.887, 18.514], [-3.953, 4.011, 20.137], [-9.309, 1.823, 20.024], [-7.086, 5.794, 20.058], [-10.149, 4.87, 20.043], [-6.549, 2.598, 20.098], [-2.864, 0.846, 20.046], [-2.71, 5.966, 21.708], [-8.298, 3.884, 21.396], [-4.593, 1.822, 21.589], [-7.641, 0.509, 21.571], [-5.14, 5.577, 22.03], [-2.082, 2.786, 21.563]]}}, {"contact_face": "(110)", "contact_strains_percent": [5.1, -0.1], "area_angstrom2": 55.9, "formula": "Cu24Ga60O76Sc17", "electron_barrier_eV": 0.06, "hole_barrier_eV": 4.13, "interface_energy_J_per_m2": -0.97, "k_mesh": [4, 4, 1], "largest_force_eV_per_angstrom": 0.066, "relaxation_settled": true, "thickest_mixed_layer_angstrom": 1.9, "contact_atoms": 54, "contact_atoms_over_3.6_angstrom_from_the_semiconductors": 36, "structure_from_the_learned_potential": {"lattice_angstrom": [[4.557, 6.128, 0.0], [-4.557, 6.128, 0.0], [1.243, -2.762, 38.518]], "species": ["Cu", "Ga", "Sc", "Sc", "Ga", "Cu", "Cu", "Cu", "Cu", "Ga", "Cu", "Ga", "Sc", "Sc", "Sc", "Sc", "O", "O", "O", "O", "O", "Ga", "O", "Ga", "O", "O", "Ga", "Ga", "Ga", "Ga", "O", "O", "O", "O", "O", "O", "Ga", "Ga", "Ga", "O", "O", "O", "Ga", "Ga", "Ga", "O", "O", "O", "O", "O", "O", "Ga", "Ga", "Ga", "O", "O", "O", "Ga", "Ga", "Ga", "O", "O", "O", "O", "O", "O", "Ga", "Ga", "Ga", "O", "O", "O", "Ga", "Ga", "Ga", "O", "O", "O", "O", "O", "O", "Ga", "Ga", "Ga", "O", "O", "O", "Ga", "Ga", "Ga", "O", "O", "O", "O", "O", "O", "Ga", "Ga", "Ga", "O", "O", "O", "Ga", "Ga", "Ga", "O", "O", "O", "O", "O", "O", "Ga", "Ga", "Ga", "O", "O", "O", "Ga", "Ga", "Ga", "O", "O", "O", "O", "O", "O", "Ga", "Ga", "Ga", "O", "Ga", "O", "O", "Sc", "Ga", "O", "O", "O", "O", "Sc", "Cu", "O", "Sc", "Sc", "Ga", "Cu", "Sc", "Cu", "Cu", "Ga", "Cu", "Cu", "Ga", "Sc", "Sc", "Cu", "Cu", "Ga", "Ga", "Cu", "Cu", "Sc", "Sc", "Cu", "Cu", "Ga", "Ga", "Cu", "Cu", "Sc", "Sc", "Cu", "Cu", "Ga", "Ga", "Cu", "Cu"], "cartesian_positions_angstrom": [[3.191, 7.457, -15.566], [-3.127, 5.894, -15.607], [1.184, 9.176, -15.711], [1.397, 2.825, -15.291], [1.308, 5.711, -15.183], [-0.99, 4.433, -15.092], [-0.884, 10.909, -15.078], [-1.373, 6.769, -14.144], [0.186, 0.709, -13.873], [-0.699, 8.968, -13.658], [1.203, 7.504, -13.62], [-1.234, 2.611, -13.369], [-3.064, 4.765, -12.723], [-0.028, 5.184, -12.37], [2.985, 5.414, -12.37], [-3.006, 7.916, -11.99], [-0.168, 10.137, -11.826], [1.527, 3.983, -11.736], [-2.991, 6.182, -10.908], [0.024, 6.202, -10.688], [3.018, 6.257, -10.631], [-1.522, 3.355, -10.499], [0.084, 2.278, -10.142], [-0.036, 9.401, -10.121], [-1.628, 8.412, -10.105], [1.531, 8.49, -9.963], [1.479, 3.466, -9.893], [-1.516, 6.441, -9.548], [1.511, 6.647, -9.487], [-0.014, 0.398, -9.505], [-1.509, 4.596, -8.906], [-0.014, 10.771, -8.869], [1.522, 4.782, -8.717], [-3.039, 6.717, -8.208], [-0.04, 6.77, -8.145], [3.073, 6.763, -8.109], [-3.028, 4.787, -7.474], [-0.019, 4.866, -7.39], [3.044, 4.887, -7.346], [-1.539, 9.06, -7.229], [0.033, 2.926, -7.23], [1.509, 9.031, -7.169], [-3.033, 8.037, -6.822], [3.056, 8.106, -6.806], [-0.022, 8.082, -6.799], [-1.539, 5.184, -6.295], [0.03, 11.315, -6.286], [1.506, 5.241, -6.249], [3.046, 7.626, -5.054], [-0.011, 7.612, -5.049], [-3.036, 7.607, -5.063], [-1.519, 4.751, -4.484], [0.0, 10.878, -4.484], [1.519, 4.751, -4.484], [-1.519, 9.885, -4.196], [0.0, 3.757, -4.196], [1.519, 9.885, -4.196], [-1.519, 7.976, -3.866], [0.0, 1.848, -3.866], [1.519, 7.976, -3.866], [-1.519, 6.085, -3.178], [0.0, 12.213, -3.178], [1.519, 6.085, -3.178], [3.038, 8.141, -2.462], [0.0, 8.141, -2.462], [-3.038, 8.141, -2.462], [3.038, 6.251, -1.775], [0.0, 6.251, -1.775], [-3.038, 6.251, -1.775], [3.038, 4.341, -1.445], [0.0, 4.341, -1.445], [-3.038, 4.341, -1.445], [-1.519, 3.348, -1.156], [0.0, 9.476, -1.156], [1.519, 3.348, -1.156], [-1.519, 6.604, -0.616], [0.0, 0.476, -0.616], [1.519, 6.604, -0.616], [-1.519, 2.88, 0.616], [0.0, 9.008, 0.616], [1.519, 2.88, 0.616], [-1.519, 6.136, 1.156], [0.0, 0.008, 1.156], [1.519, 6.136, 1.156], [3.038, 5.143, 1.445], [0.0, 5.143, 1.445], [-3.038, 5.143, 1.445], [-1.519, 9.361, 1.775], [0.0, 3.233, 1.775], [1.519, 9.361, 1.775], [-1.519, 7.471, 2.462], [0.0, 1.343, 2.462], [1.519, 7.471, 2.462], [-1.519, 3.399, 3.178], [0.0, 9.527, 3.178], [1.519, 3.399, 3.178], [3.038, 7.636, 3.866], [0.0, 7.636, 3.866], [-3.038, 7.636, 3.866], [3.038, 5.727, 4.196], [0.0, 5.727, 4.196], [-3.038, 5.727, 4.196], [-1.519, 4.734, 4.484], [0.0, 10.861, 4.484], [1.519, 4.734, 4.484], [-1.51, 7.999, 5.055], [-0.009, 1.861, 5.055], [1.519, 8.003, 5.056], [-1.545, 4.274, 6.273], [0.02, 10.429, 6.297], [1.524, 4.252, 6.255], [1.519, 7.551, 6.808], [-0.009, 1.388, 6.81], [-1.503, 7.537, 6.813], [-3.031, 6.57, 7.156], [0.016, 6.544, 7.199], [3.022, 6.55, 7.229], [-0.018, 4.608, 7.352], [3.051, 4.606, 7.385], [-3.035, 4.678, 7.458], [-0.024, 2.742, 8.115], [-1.486, 8.863, 8.146], [1.508, 8.872, 8.176], [1.528, 4.735, 8.74], [-1.55, 4.818, 8.848], [0.014, 10.967, 8.935], [-1.505, 2.961, 9.465], [1.519, 2.914, 9.517], [0.028, 9.089, 9.568], [-3.131, 7.206, 9.91], [1.525, 6.088, 9.894], [0.087, 7.194, 10.038], [2.994, 7.202, 10.062], [-1.562, 6.16, 10.354], [-0.007, 12.246, 10.356], [-0.026, 3.396, 10.664], [-1.507, 9.364, 10.733], [1.6, 9.264, 10.895], [1.614, 5.541, 11.72], [2.07, 7.632, 12.172], [-3.058, 4.398, 12.473], [-1.267, 5.665, 12.304], [3.239, 4.346, 12.353], [0.084, 4.217, 12.42], [0.212, 0.419, 12.87], [0.609, 2.292, 14.228], [-1.782, 6.34, 14.195], [0.379, 10.88, 14.647], [0.713, 7.64, 14.688], [-1.95, 3.207, 14.58], [1.153, 5.184, 14.796], [3.162, 6.695, 14.692], [-1.782, 9.32, 14.813], [0.261, 9.324, 16.788], [0.256, 3.333, 16.658], [-2.07, 7.739, 16.677], [2.497, 7.776, 16.74], [-4.269, 6.393, 16.76], [0.128, 6.263, 16.799], [2.738, 4.959, 16.68], [-2.133, 4.88, 16.536], [-2.098, 6.302, 18.882], [2.446, 6.278, 18.966], [0.149, 10.965, 18.885], [0.129, 4.705, 18.95], [-2.061, 9.36, 18.817], [-2.09, 3.296, 18.696], [0.201, 1.827, 18.934], [0.168, 7.716, 18.854], [0.471, 9.251, 20.955], [0.488, 3.406, 21.284], [-1.922, 7.88, 21.059], [2.929, 8.102, 20.774], [-4.185, 6.35, 21.05], [0.184, 6.326, 21.001], [2.837, 4.532, 20.98], [-1.855, 4.713, 20.937]]}, "structure_relaxed_in_r2scan": {"lattice_angstrom": [[4.557, 6.128, 0.0], [-4.557, 6.128, 0.0], [1.231, -2.65, 38.685]], "species": ["Cu", "Ga", "Sc", "Sc", "Ga", "Cu", "Cu", "Cu", "Cu", "Ga", "Cu", "Ga", "Sc", "Sc", "Sc", "Sc", "O", "O", "O", "O", "O", "Ga", "O", "Ga", "O", "O", "Ga", "Ga", "Ga", "Ga", "O", "O", "O", "O", "O", "O", "Ga", "Ga", "Ga", "O", "O", "O", "Ga", "Ga", "Ga", "O", "O", "O", "O", "O", "O", "Ga", "Ga", "Ga", "O", "O", "O", "Ga", "Ga", "Ga", "O", "O", "O", "O", "O", "O", "Ga", "Ga", "Ga", "O", "O", "O", "Ga", "Ga", "Ga", "O", "O", "O", "O", "O", "O", "Ga", "Ga", "Ga", "O", "O", "O", "Ga", "Ga", "Ga", "O", "O", "O", "O", "O", "O", "Ga", "Ga", "Ga", "O", "O", "O", "Ga", "Ga", "Ga", "O", "O", "O", "O", "O", "O", "Ga", "Ga", "Ga", "O", "O", "O", "Ga", "Ga", "Ga", "O", "O", "O", "O", "O", "O", "Ga", "Ga", "Ga", "O", "Ga", "O", "O", "Sc", "Ga", "O", "O", "O", "O", "Sc", "Cu", "O", "Sc", "Sc", "Ga", "Cu", "Sc", "Cu", "Cu", "Ga", "Cu", "Cu", "Ga", "Sc", "Sc", "Cu", "Cu", "Ga", "Ga", "Cu", "Cu", "Sc", "Sc", "Cu", "Cu", "Ga", "Ga", "Cu", "Cu", "Sc", "Sc", "Cu", "Cu", "Ga", "Ga", "Cu", "Cu"], "cartesian_positions_angstrom": [[3.341, 7.446, -15.746], [-3.142, 5.829, -15.76], [1.225, 9.078, -15.794], [1.416, 2.754, -15.434], [1.403, 5.672, -15.382], [-0.961, 4.46, -15.099], [-0.821, 10.843, -15.106], [-1.521, 6.69, -14.121], [0.222, 0.604, -13.937], [-0.693, 8.852, -13.726], [1.229, 7.387, -13.684], [-1.152, 2.542, -13.57], [-3.047, 4.603, -12.862], [-0.035, 5.209, -12.356], [3.031, 5.379, -12.386], [-3.103, 7.882, -12.047], [-0.131, 10.112, -11.815], [1.517, 3.97, -11.738], [-3.041, 6.252, -10.789], [0.011, 6.212, -10.653], [3.01, 6.224, -10.62], [-1.543, 3.437, -10.51], [0.048, 2.319, -10.114], [-0.026, 9.425, -10.113], [-1.61, 8.44, -10.038], [1.538, 8.514, -9.909], [1.483, 3.464, -9.922], [-1.536, 6.487, -9.546], [1.513, 6.659, -9.509], [-0.01, 0.422, -9.533], [-1.52, 4.659, -8.814], [-0.023, 10.787, -8.822], [1.516, 4.768, -8.71], [-3.06, 6.749, -8.146], [-0.022, 6.792, -8.109], [3.061, 6.776, -8.092], [-3.026, 4.832, -7.466], [-0.033, 4.895, -7.405], [3.041, 4.906, -7.37], [-1.538, 9.084, -7.142], [0.019, 2.957, -7.147], [1.51, 9.075, -7.084], [-3.041, 8.065, -6.811], [3.048, 8.116, -6.811], [-0.015, 8.102, -6.793], [-1.537, 5.227, -6.251], [0.018, 11.338, -6.258], [1.505, 5.25, -6.233], [3.044, 7.642, -5.031], [-0.008, 7.634, -5.022], [-3.038, 7.631, -5.031], [-1.519, 4.751, -4.484], [0.0, 10.878, -4.484], [1.519, 4.751, -4.484], [-1.519, 9.885, -4.196], [0.0, 3.757, -4.196], [1.519, 9.885, -4.196], [-1.519, 7.976, -3.866], [0.0, 1.848, -3.866], [1.519, 7.976, -3.866], [-1.519, 6.085, -3.178], [0.0, 12.213, -3.178], [1.519, 6.085, -3.178], [3.038, 8.141, -2.462], [0.0, 8.141, -2.462], [-3.038, 8.141, -2.462], [3.038, 6.251, -1.775], [0.0, 6.251, -1.775], [-3.038, 6.251, -1.775], [3.038, 4.341, -1.445], [0.0, 4.341, -1.445], [-3.038, 4.341, -1.445], [-1.519, 3.348, -1.156], [0.0, 9.476, -1.156], [1.519, 3.348, -1.156], [-1.519, 6.604, -0.616], [0.0, 0.476, -0.616], [1.519, 6.604, -0.616], [-1.519, 2.88, 0.616], [0.0, 9.008, 0.616], [1.519, 2.88, 0.616], [-1.519, 6.136, 1.156], [0.0, 0.008, 1.156], [1.519, 6.136, 1.156], [3.038, 5.143, 1.445], [0.0, 5.143, 1.445], [-3.038, 5.143, 1.445], [-1.519, 9.361, 1.775], [0.0, 3.233, 1.775], [1.519, 9.361, 1.775], [-1.519, 7.471, 2.462], [0.0, 1.343, 2.462], [1.519, 7.471, 2.462], [-1.519, 3.399, 3.178], [0.0, 9.527, 3.178], [1.519, 3.399, 3.178], [3.038, 7.636, 3.866], [0.0, 7.636, 3.866], [-3.038, 7.636, 3.866], [3.038, 5.727, 4.196], [0.0, 5.727, 4.196], [-3.038, 5.727, 4.196], [-1.519, 4.734, 4.484], [0.0, 10.861, 4.484], [1.519, 4.734, 4.484], [-1.513, 7.984, 5.029], [-0.007, 1.848, 5.032], [1.52, 7.987, 5.03], [-1.541, 4.27, 6.251], [0.016, 10.41, 6.265], [1.525, 4.251, 6.239], [1.518, 7.55, 6.807], [-0.007, 1.392, 6.815], [-1.512, 7.535, 6.814], [-3.035, 6.552, 7.09], [0.011, 6.536, 7.121], [3.025, 6.541, 7.156], [-0.018, 4.605, 7.369], [3.062, 4.596, 7.404], [-3.041, 4.662, 7.463], [-0.022, 2.747, 8.092], [-1.5, 8.86, 8.117], [1.518, 8.868, 8.142], [1.533, 4.757, 8.724], [-1.546, 4.821, 8.809], [0.016, 10.948, 8.871], [-1.495, 2.965, 9.48], [1.522, 2.924, 9.542], [0.043, 9.084, 9.579], [-3.138, 7.206, 9.874], [1.537, 6.114, 9.897], [0.064, 7.179, 9.946], [3.017, 7.212, 10.011], [-1.57, 6.167, 10.352], [-0.006, 12.229, 10.382], [-0.014, 3.436, 10.642], [-1.495, 9.368, 10.706], [1.605, 9.25, 10.851], [1.624, 5.561, 11.692], [2.154, 7.63, 12.211], [-3.023, 4.357, 12.486], [-1.257, 5.703, 12.278], [3.23, 4.374, 12.345], [0.073, 4.248, 12.447], [0.22, 0.4, 12.9], [0.647, 2.303, 14.207], [-1.778, 6.312, 14.193], [0.364, 10.795, 14.613], [0.788, 7.606, 14.694], [-1.884, 3.197, 14.56], [1.164, 5.158, 14.777], [3.195, 6.659, 14.744], [-1.768, 9.313, 14.835], [0.241, 9.306, 16.773], [0.232, 3.305, 16.652], [-2.138, 7.698, 16.65], [2.492, 7.781, 16.746], [-4.304, 6.348, 16.809], [0.128, 6.258, 16.805], [2.694, 4.934, 16.708], [-2.169, 4.857, 16.526], [-2.093, 6.296, 18.851], [2.464, 6.286, 18.972], [0.143, 10.888, 18.898], [0.139, 4.672, 18.938], [-2.076, 9.357, 18.829], [-2.106, 3.3, 18.721], [0.215, 1.846, 18.963], [0.166, 7.735, 18.876], [0.427, 9.22, 21.024], [0.468, 3.397, 21.306], [-1.965, 7.832, 21.016], [2.903, 8.088, 20.802], [-4.202, 6.371, 21.01], [0.218, 6.315, 21.002], [2.849, 4.571, 21.02], [-1.904, 4.752, 20.954]]}}, {"contact_face": "(100)", "contact_strains_percent": [-0.1, -0.9], "area_angstrom2": 74.5, "formula": "Cu32Ga85O105Sc22", "electron_barrier_eV": -0.12, "hole_barrier_eV": 4.31, "interface_energy_J_per_m2": -0.7, "k_mesh": [4, 2, 1], "largest_force_eV_per_angstrom": 0.065, "relaxation_settled": true, "thickest_mixed_layer_angstrom": 0.7, "contact_atoms": 74, "contact_atoms_over_3.6_angstrom_from_the_semiconductors": 45, "structure_from_the_learned_potential": {"lattice_angstrom": [[-6.077, 0.0, 0.0], [0.0, -12.256, 0.0], [-2.453, 4.954, 39.853]], "species": ["Ga", "Sc", "Ga", "Ga", "Sc", "Ga", "Sc", "Sc", "Cu", "Cu", "Cu", "Cu", "Cu", "Cu", "Cu", "Cu", "Ga", "Ga", "Ga", "Ga", "Sc", "Sc", "O", "Sc", "Ga", "Sc", "O", "O", "Sc", "O", "O", "O", "O", "O", "Ga", "Ga", "Ga", "Ga", "O", "O", "O", "O", "Ga", "Ga", "Ga", "Ga", "O", "O", "O", "O", "O", "O", "O", "O", "Ga", "Ga", "Ga", "Ga", "O", "O", "O", "O", "Ga", "Ga", "Ga", "Ga", "O", "O", "O", "O", "O", "O", "O", "O", "Ga", "Ga", "Ga", "Ga", "O", "O", "O", "O", "Ga", "Ga", "Ga", "Ga", "O", "O", "O", "O", "O", "O", "O", "O", "Ga", "Ga", "Ga", "Ga", "O", "O", "O", "O", "Ga", "Ga", "Ga", "Ga", "O", "O", "O", "O", "O", "O", "O", "O", "Ga", "Ga", "Ga", "Ga", "O", "O", "O", "O", "Ga", "Ga", "Ga", "Ga", "O", "O", "O", "O", "O", "O", "O", "O", "Ga", "Ga", "Ga", "Ga", "O", "O", "O", "O", "Ga", "Ga", "Ga", "Ga", "O", "O", "O", "O", "O", "O", "O", "O", "Ga", "Ga", "Ga", "Ga", "O", "O", "O", "O", "Ga", "Ga", "Ga", "Ga", "O", "O", "O", "O", "O", "O", "O", "O", "Ga", "Ga", "Ga", "Ga", "O", "O", "Ga", "Ga", "Ga", "O", "O", "Ga", "O", "O", "O", "O", "O", "O", "O", "O", "Sc", "Sc", "Sc", "Sc", "Sc", "O", "Ga", "Cu", "Ga", "Ga", "Ga", "Cu", "Cu", "Cu", "Cu", "Cu", "Cu", "Cu", "Sc", "Sc", "Sc", "Ga", "Sc", "Ga", "Ga", "Ga", "Cu", "Cu", "Cu", "Cu", "Cu", "Cu", "Cu", "Cu", "Sc", "Ga", "Sc", "Ga", "Sc", "Ga", "Sc", "Ga", "Cu", "Cu", "Cu", "Cu", "Cu", "Cu", "Cu", "Cu"], "cartesian_positions_angstrom": [[-0.648, -5.618, -16.989], [-3.755, -5.678, -17.039], [-0.575, -11.659, -16.857], [-3.506, -8.673, -16.841], [-0.782, -2.386, -16.776], [-3.739, -2.536, -16.685], [-3.627, -11.632, -16.736], [-0.304, -8.63, -16.55], [-5.407, -4.073, -15.385], [-2.164, -7.157, -15.342], [-1.97, -4.393, -15.262], [-2.061, -10.136, -15.172], [-5.235, -0.973, -15.154], [-1.495, -0.267, -14.63], [-5.734, -10.639, -14.568], [-0.092, -6.276, -14.516], [-3.89, -5.838, -14.402], [-0.977, -2.536, -13.951], [-3.655, -11.639, -13.922], [-0.697, -8.555, -13.765], [-3.732, -8.697, -13.462], [-4.029, -2.936, -13.326], [-3.451, -4.73, -12.696], [-1.879, -6.076, -12.33], [-2.569, -0.906, -12.27], [-5.793, -0.216, -12.231], [-1.856, -8.208, -12.111], [-5.711, -2.273, -12.025], [-4.799, -6.131, -11.878], [-4.689, -8.149, -11.789], [-0.404, -5.931, -10.926], [-1.449, -12.218, -10.923], [-4.658, -12.064, -10.676], [-3.156, -6.115, -10.567], [-3.056, -2.66, -10.403], [-1.608, -8.812, -10.324], [-0.003, -2.8, -10.228], [-4.625, -8.911, -10.117], [-0.116, -9.866, -10.034], [-4.555, -3.844, -10.018], [-3.075, -9.9, -10.013], [-1.575, -3.743, -10.001], [-3.078, -11.798, -9.571], [-1.559, -5.621, -9.423], [-0.03, -11.752, -9.436], [-4.452, -5.555, -9.166], [-3.063, -1.422, -8.908], [-0.02, -1.463, -8.899], [-1.537, -7.565, -8.883], [-4.615, -7.546, -8.816], [-1.551, -11.628, -8.206], [-0.006, -5.47, -8.147], [-4.577, -11.618, -8.134], [-2.968, -5.489, -8.005], [-1.532, -1.293, -7.474], [-4.562, -1.283, -7.467], [-0.009, -7.471, -7.43], [-3.025, -7.466, -7.387], [-4.557, -3.215, -7.219], [-0.008, -9.374, -7.194], [-3.049, -9.36, -7.182], [-1.509, -3.191, -7.185], [-1.532, -10.334, -6.812], [-4.565, -10.33, -6.778], [-0.002, -4.141, -6.775], [-3.024, -4.09, -6.732], [-4.562, -7.075, -6.289], [-3.042, -0.959, -6.305], [-1.502, -7.089, -6.291], [-0.008, -0.946, -6.309], [-4.558, -10.788, -5.036], [-3.038, -4.654, -5.029], [-1.523, -10.783, -5.058], [0.0, -4.656, -5.05], [-4.557, -7.505, -4.484], [-3.038, -1.377, -4.484], [-1.519, -7.505, -4.484], [0.0, -1.377, -4.484], [-4.557, -2.371, -4.196], [-3.038, -8.498, -4.196], [-1.519, -2.371, -4.196], [0.0, -8.498, -4.196], [-4.557, -4.28, -3.866], [-3.038, -10.408, -3.866], [-1.519, -4.28, -3.866], [0.0, -10.408, -3.866], [-4.557, -6.171, -3.178], [-3.038, -0.043, -3.178], [-1.519, -6.171, -3.178], [0.0, -0.043, -3.178], [-4.557, -10.242, -2.462], [-3.038, -4.115, -2.462], [-1.519, -10.242, -2.462], [0.0, -4.115, -2.462], [-4.557, -12.133, -1.775], [-3.038, -6.005, -1.775], [-1.519, -12.133, -1.775], [0.0, -6.005, -1.775], [-4.557, -1.787, -1.445], [-3.038, -7.915, -1.445], [-1.519, -1.787, -1.445], [0.0, -7.915, -1.445], [-4.557, -8.908, -1.156], [-3.038, -2.78, -1.156], [-1.519, -8.908, -1.156], [0.0, -2.78, -1.156], [-4.557, -5.652, -0.616], [-3.038, -11.78, -0.616], [-1.519, -5.652, -0.616], [0.0, -11.78, -0.616], [-4.557, -9.376, 0.616], [-3.038, -3.248, 0.616], [-1.519, -9.376, 0.616], [0.0, -3.248, 0.616], [-4.557, -6.119, 1.156], [-3.038, -12.247, 1.156], [-1.519, -6.119, 1.156], [0.0, -12.247, 1.156], [-4.557, -0.985, 1.445], [-3.038, -7.113, 1.445], [-1.519, -0.985, 1.445], [0.0, -7.113, 1.445], [-4.557, -2.894, 1.775], [-3.038, -9.022, 1.775], [-1.519, -2.894, 1.775], [0.0, -9.022, 1.775], [-4.557, -4.785, 2.462], [-3.038, -10.913, 2.462], [-1.519, -4.785, 2.462], [0.0, -10.913, 2.462], [-4.557, -8.857, 3.178], [-3.038, -2.729, 3.178], [-1.519, -8.857, 3.178], [0.0, -2.729, 3.178], [-4.557, -10.747, 3.866], [-3.038, -4.619, 3.866], [-1.519, -10.747, 3.866], [0.0, -4.619, 3.866], [-4.557, -0.401, 4.196], [-3.038, -6.529, 4.196], [-1.519, -0.401, 4.196], [0.0, -6.529, 4.196], [-4.557, -7.522, 4.484], [-3.038, -1.394, 4.484], [-1.519, -7.522, 4.484], [0.0, -1.394, 4.484], [-4.557, -4.272, 5.072], [-3.042, -10.381, 5.051], [-1.518, -4.256, 5.068], [0.004, -10.382, 5.054], [-4.557, -7.933, 6.29], [-3.035, -1.884, 6.277], [-1.511, -7.956, 6.273], [-0.01, -1.876, 6.28], [-3.043, -10.84, 6.8], [-6.072, -10.84, 6.803], [-1.519, -4.698, 6.824], [-4.552, -4.734, 6.827], [-1.52, -11.834, 7.166], [-3.024, -5.688, 7.24], [-4.558, -11.848, 7.191], [-0.01, -5.669, 7.262], [-3.032, -7.616, 7.389], [-4.556, -1.526, 7.384], [-6.07, -7.602, 7.402], [-1.528, -1.502, 7.404], [-3.048, -9.489, 8.107], [-6.068, -9.492, 8.121], [-4.563, -3.404, 8.178], [-1.523, -3.409, 8.234], [-1.495, -7.476, 8.799], [-0.015, -1.34, 8.826], [-3.03, -1.34, 8.836], [-4.583, -7.368, 8.907], [-4.542, -9.229, 9.52], [-1.492, -9.342, 9.515], [-6.064, -3.204, 9.542], [-3.071, -3.184, 9.597], [-1.532, -11.234, 9.883], [-4.578, -11.144, 9.926], [-6.063, -12.194, 9.971], [-3.086, -12.164, 9.999], [-1.552, -6.18, 10.029], [-3.036, -5.063, 10.105], [-0.038, -5.074, 10.233], [-4.561, -6.14, 10.332], [-2.997, -8.964, 10.652], [-6.047, -9.143, 10.756], [-4.608, -2.801, 10.746], [-1.466, -2.892, 10.912], [-3.234, -0.568, 11.71], [-1.515, -6.567, 11.854], [-6.038, -0.243, 11.862], [-4.389, -6.933, 11.962], [-1.219, -4.583, 12.288], [-1.597, -1.37, 12.318], [-5.865, -10.277, 12.375], [-2.674, -8.135, 12.42], [-4.637, -1.801, 12.468], [-1.541, -9.871, 12.949], [-5.405, -7.145, 13.587], [-2.94, -3.39, 14.003], [-4.988, -4.485, 14.23], [-2.129, -10.684, 14.59], [-0.786, -2.62, 14.576], [-4.308, -8.98, 14.693], [-2.607, -0.871, 14.798], [-3.347, -6.21, 14.822], [-1.247, -5.097, 15.051], [-4.461, -11.429, 15.214], [-1.797, -8.104, 15.356], [-4.636, -2.022, 15.35], [-5.719, -6.741, 16.386], [-0.392, -0.517, 16.526], [-2.999, -3.727, 16.744], [-6.123, -9.77, 16.648], [-3.115, -9.776, 17.039], [-6.061, -3.675, 16.909], [-3.24, -0.596, 17.099], [-2.933, -6.724, 17.105], [-1.252, -5.356, 18.287], [-1.533, -2.111, 18.44], [-4.797, -2.034, 18.266], [-4.908, -11.441, 18.287], [-1.52, -11.356, 18.44], [-1.206, -8.059, 18.199], [-4.695, -8.141, 18.443], [-4.601, -5.281, 18.402], [-2.957, -6.79, 19.954], [-3.042, -3.732, 19.766], [-6.043, -3.673, 19.95], [-6.177, -0.622, 19.978], [-3.187, -0.555, 19.929], [-3.122, -9.763, 19.966], [-6.163, -9.771, 19.937], [-6.054, -6.674, 20.076], [-4.367, -5.093, 21.551], [-1.693, -2.262, 21.324], [-4.656, -11.262, 21.528], [-1.503, -8.301, 21.627], [-4.371, -2.37, 21.562], [-1.664, -11.201, 21.54], [-4.662, -8.229, 21.477], [-1.549, -5.136, 21.479]]}, "structure_relaxed_in_r2scan": {"lattice_angstrom": [[-6.077, 0.0, 0.0], [0.0, -12.256, 0.0], [-2.443, 4.98, 39.855]], "species": ["Ga", "Sc", "Ga", "Ga", "Sc", "Ga", "Sc", "Sc", "Cu", "Cu", "Cu", "Cu", "Cu", "Cu", "Cu", "Cu", "Ga", "Ga", "Ga", "Ga", "Sc", "Sc", "O", "Sc", "Ga", "Sc", "O", "O", "Sc", "O", "O", "O", "O", "O", "Ga", "Ga", "Ga", "Ga", "O", "O", "O", "O", "Ga", "Ga", "Ga", "Ga", "O", "O", "O", "O", "O", "O", "O", "O", "Ga", "Ga", "Ga", "Ga", "O", "O", "O", "O", "Ga", "Ga", "Ga", "Ga", "O", "O", "O", "O", "O", "O", "O", "O", "Ga", "Ga", "Ga", "Ga", "O", "O", "O", "O", "Ga", "Ga", "Ga", "Ga", "O", "O", "O", "O", "O", "O", "O", "O", "Ga", "Ga", "Ga", "Ga", "O", "O", "O", "O", "Ga", "Ga", "Ga", "Ga", "O", "O", "O", "O", "O", "O", "O", "O", "Ga", "Ga", "Ga", "Ga", "O", "O", "O", "O", "Ga", "Ga", "Ga", "Ga", "O", "O", "O", "O", "O", "O", "O", "O", "Ga", "Ga", "Ga", "Ga", "O", "O", "O", "O", "Ga", "Ga", "Ga", "Ga", "O", "O", "O", "O", "O", "O", "O", "O", "Ga", "Ga", "Ga", "Ga", "O", "O", "O", "O", "Ga", "Ga", "Ga", "Ga", "O", "O", "O", "O", "O", "O", "O", "O", "Ga", "Ga", "Ga", "Ga", "O", "O", "Ga", "Ga", "Ga", "O", "O", "Ga", "O", "O", "O", "O", "O", "O", "O", "O", "Sc", "Sc", "Sc", "Sc", "Sc", "O", "Ga", "Cu", "Ga", "Ga", "Ga", "Cu", "Cu", "Cu", "Cu", "Cu", "Cu", "Cu", "Sc", "Sc", "Sc", "Ga", "Sc", "Ga", "Ga", "Ga", "Cu", "Cu", "Cu", "Cu", "Cu", "Cu", "Cu", "Cu", "Sc", "Ga", "Sc", "Ga", "Sc", "Ga", "Sc", "Ga", "Cu", "Cu", "Cu", "Cu", "Cu", "Cu", "Cu", "Cu"], "cartesian_positions_angstrom": [[-0.638, -5.632, -16.979], [-3.776, -5.674, -17.022], [-0.555, -11.675, -16.87], [-3.498, -8.683, -16.854], [-0.775, -2.387, -16.76], [-3.734, -2.582, -16.738], [-3.586, -11.698, -16.732], [-0.295, -8.619, -16.555], [-5.395, -4.078, -15.374], [-2.163, -7.168, -15.345], [-2.02, -4.368, -15.274], [-2.028, -10.116, -15.196], [-5.204, -1.005, -15.154], [-1.389, -0.183, -14.592], [-5.72, -10.614, -14.537], [-0.14, -6.185, -14.482], [-3.892, -5.876, -14.388], [-0.964, -2.534, -13.938], [-3.627, -11.616, -13.952], [-0.652, -8.492, -13.788], [-3.707, -8.721, -13.428], [-3.974, -2.937, -13.361], [-3.469, -4.73, -12.662], [-1.896, -6.083, -12.358], [-2.458, -0.841, -12.354], [-5.659, -0.225, -12.284], [-1.851, -8.243, -12.108], [-5.671, -2.277, -12.01], [-4.822, -6.142, -11.919], [-4.666, -8.158, -11.755], [-0.414, -5.957, -10.905], [-1.47, -12.191, -10.838], [-4.664, -12.054, -10.626], [-3.175, -6.11, -10.538], [-3.048, -2.649, -10.432], [-1.608, -8.816, -10.332], [0.006, -2.798, -10.24], [-4.624, -8.919, -10.106], [-0.12, -9.85, -9.967], [-4.552, -3.821, -9.948], [-3.07, -9.891, -9.95], [-1.563, -3.736, -9.962], [-3.056, -11.808, -9.617], [-1.577, -5.62, -9.445], [-0.05, -11.753, -9.451], [-4.46, -5.558, -9.197], [-3.064, -1.419, -8.866], [-0.023, -1.472, -8.868], [-1.547, -7.566, -8.854], [-4.613, -7.556, -8.78], [-1.545, -11.63, -8.162], [-0.008, -5.481, -8.124], [-4.599, -11.62, -8.099], [-2.992, -5.489, -7.99], [-1.541, -1.287, -7.487], [-4.566, -1.266, -7.481], [-0.019, -7.456, -7.437], [-3.032, -7.457, -7.401], [-4.564, -3.193, -7.135], [-0.013, -9.347, -7.108], [-3.052, -9.344, -7.105], [-1.515, -3.182, -7.116], [-1.532, -10.332, -6.814], [-4.57, -10.33, -6.782], [-0.006, -4.148, -6.785], [-3.034, -4.1, -6.74], [-4.566, -7.063, -6.264], [-3.045, -0.945, -6.277], [-1.512, -7.073, -6.269], [-0.016, -0.943, -6.284], [-4.559, -10.77, -5.01], [-3.038, -4.638, -5.006], [-1.522, -10.766, -5.03], [-0.001, -4.639, -5.027], [-4.557, -7.505, -4.484], [-3.038, -1.377, -4.484], [-1.519, -7.505, -4.484], [0.0, -1.377, -4.484], [-4.557, -2.371, -4.196], [-3.038, -8.498, -4.196], [-1.519, -2.371, -4.196], [0.0, -8.498, -4.196], [-4.557, -4.28, -3.866], [-3.038, -10.408, -3.866], [-1.519, -4.28, -3.866], [0.0, -10.408, -3.866], [-4.557, -6.171, -3.178], [-3.038, -0.043, -3.178], [-1.519, -6.171, -3.178], [0.0, -0.043, -3.178], [-4.557, -10.242, -2.462], [-3.038, -4.115, -2.462], [-1.519, -10.242, -2.462], [0.0, -4.115, -2.462], [-4.557, -12.133, -1.775], [-3.038, -6.005, -1.775], [-1.519, -12.133, -1.775], [0.0, -6.005, -1.775], [-4.557, -1.787, -1.445], [-3.038, -7.915, -1.445], [-1.519, -1.787, -1.445], [0.0, -7.915, -1.445], [-4.557, -8.908, -1.156], [-3.038, -2.78, -1.156], [-1.519, -8.908, -1.156], [0.0, -2.78, -1.156], [-4.557, -5.652, -0.616], [-3.038, -11.78, -0.616], [-1.519, -5.652, -0.616], [0.0, -11.78, -0.616], [-4.557, -9.376, 0.616], [-3.038, -3.248, 0.616], [-1.519, -9.376, 0.616], [0.0, -3.248, 0.616], [-4.557, -6.119, 1.156], [-3.038, -12.247, 1.156], [-1.519, -6.119, 1.156], [0.0, -12.247, 1.156], [-4.557, -0.985, 1.445], [-3.038, -7.113, 1.445], [-1.519, -0.985, 1.445], [0.0, -7.113, 1.445], [-4.557, -2.894, 1.775], [-3.038, -9.022, 1.775], [-1.519, -2.894, 1.775], [0.0, -9.022, 1.775], [-4.557, -4.785, 2.462], [-3.038, -10.913, 2.462], [-1.519, -4.785, 2.462], [0.0, -10.913, 2.462], [-4.557, -8.857, 3.178], [-3.038, -2.729, 3.178], [-1.519, -8.857, 3.178], [0.0, -2.729, 3.178], [-4.557, -10.747, 3.866], [-3.038, -4.619, 3.866], [-1.519, -10.747, 3.866], [0.0, -4.619, 3.866], [-4.557, -0.401, 4.196], [-3.038, -6.529, 4.196], [-1.519, -0.401, 4.196], [0.0, -6.529, 4.196], [-4.557, -7.522, 4.484], [-3.038, -1.394, 4.484], [-1.519, -7.522, 4.484], [0.0, -1.394, 4.484], [-4.558, -4.288, 5.043], [-3.041, -10.389, 5.021], [-1.518, -4.275, 5.039], [0.001, -10.392, 5.025], [-4.556, -7.946, 6.265], [-3.037, -1.899, 6.249], [-1.512, -7.959, 6.254], [-0.011, -1.886, 6.256], [-3.049, -10.844, 6.799], [-6.08, -10.849, 6.805], [-1.519, -4.7, 6.826], [-4.554, -4.729, 6.833], [-1.528, -11.855, 7.08], [-3.026, -5.705, 7.155], [-4.561, -11.87, 7.081], [-0.008, -5.69, 7.18], [-3.035, -7.632, 7.407], [-4.559, -1.543, 7.397], [-6.067, -7.621, 7.418], [-1.529, -1.521, 7.415], [-3.046, -9.491, 8.074], [-6.078, -9.497, 8.089], [-4.579, -3.4, 8.147], [-1.514, -3.404, 8.19], [-1.496, -7.474, 8.791], [-0.018, -1.325, 8.807], [-3.034, -1.357, 8.791], [-4.587, -7.393, 8.872], [-4.523, -9.252, 9.546], [-1.474, -9.355, 9.55], [-6.082, -3.2, 9.561], [-3.08, -3.178, 9.65], [-1.524, -11.259, 9.797], [-4.545, -11.18, 9.768], [-6.042, -12.184, 10.0], [-3.068, -12.188, 9.982], [-1.575, -6.169, 10.035], [-3.077, -5.08, 10.001], [-0.053, -5.085, 10.163], [-4.587, -6.141, 10.324], [-2.984, -8.968, 10.636], [-6.028, -9.227, 10.738], [-4.628, -2.801, 10.725], [-1.494, -2.899, 10.865], [-3.234, -0.607, 11.651], [-1.584, -6.548, 11.83], [-6.016, -0.217, 11.852], [-4.469, -6.97, 11.922], [-1.266, -4.562, 12.343], [-1.593, -1.317, 12.377], [-5.871, -10.26, 12.483], [-2.744, -8.116, 12.45], [-4.616, -1.818, 12.524], [-1.583, -9.845, 12.907], [-5.461, -7.173, 13.622], [-2.946, -3.356, 14.008], [-4.965, -4.54, 14.275], [-2.234, -10.66, 14.524], [-0.731, -2.7, 14.526], [-4.303, -9.008, 14.67], [-2.672, -0.871, 14.736], [-3.389, -6.297, 14.82], [-1.322, -5.137, 15.094], [-4.476, -11.437, 15.248], [-1.702, -8.082, 15.327], [-4.639, -2.017, 15.412], [-5.706, -6.728, 16.407], [-0.484, -0.461, 16.339], [-2.991, -3.701, 16.756], [-6.087, -9.725, 16.681], [-3.071, -9.747, 17.041], [-6.042, -3.698, 16.924], [-3.196, -0.607, 17.1], [-2.9, -6.724, 17.112], [-1.252, -5.339, 18.294], [-1.48, -2.084, 18.425], [-4.879, -1.942, 18.17], [-4.942, -11.515, 18.189], [-1.484, -11.383, 18.434], [-1.182, -8.031, 18.211], [-4.676, -8.139, 18.481], [-4.556, -5.261, 18.403], [-2.942, -6.762, 19.949], [-3.004, -3.721, 19.791], [-6.01, -3.662, 19.933], [-6.145, -0.616, 20.009], [-3.173, -0.574, 19.909], [-3.089, -9.768, 19.959], [-6.123, -9.799, 19.925], [-6.038, -6.654, 20.077], [-4.356, -5.072, 21.575], [-1.67, -2.243, 21.314], [-4.596, -11.279, 21.54], [-1.475, -8.3, 21.606], [-4.361, -2.349, 21.577], [-1.671, -11.187, 21.529], [-4.634, -8.232, 21.445], [-1.517, -5.134, 21.512]]}}], "notes_on_the_results": {"notes": ["in cells 1, 2 and 3 one or more of the contact's atoms have at least four O neighbours, as in their oxide, which the mixed layer's thickness can miss; the barrier is that of this reacted interface", "at electron barriers under 0.31 eV the Fermi level is inside r²SCAN's own conduction band, whose electrons may hold the barrier up", "in 1 of its 3 cells the two crystals have mixed, so the interface isn't abrupt: the barrier there is that of the mixed layer found, and not of the contact's own crystal and face, and the interface energy includes the heat of that reaction, as far as this thin cell and short search let it go", "the search could add or remove atoms at the chemical potentials given, as if from a reservoir, and the interface energy includes what that gained; had the two crystals been their only source, with pure elements left over, the same cells would give −0.08 J/m², or less if those elements reacted in turn", "the valence edge is the highest level on the k-mesh, without spin–orbit coupling, so the gap and the hole barrier may be a little over this method's converged values"]}, "run_times": ["structure search with the learned potential PET-MAD, 4 runs (177 to 244 atoms): 1,045 to 1,425 s each on 16 vCPUs (AMD EPYC).", "r²SCAN relaxation, 3 runs (177 to 244 atoms): 171 to 339 s each on 16 vCPUs (AMD EPYC).", "r²SCAN single point (181 atoms): 973 s on 16 vCPUs (AMD EPYC).", "r²SCAN single point, 2 runs (177 to 244 atoms): 234 to 235 s each on 16 vCPUs (AMD EPYC)."]}